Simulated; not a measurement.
{"formula": "YOF", "space_group": "R-3m", "property": "a dopant's or impurity's charge states, levels and formation energy", "of": {"defect": "interstitial W"}, "series": ["Guests between the atoms in YOF (R-3m)", "W between the atoms in different crystals"], "results": {"r²SCAN": {"method": {"name": "r²SCAN supercell at one k-point, searched from several starting structures in PBEsol, with more supplied afterwards, corrected for its size, and set against HSE06's band edges, with the energies of the states that are stable or nearly so from a larger supercell of 132 atoms", "program": "VASP 6.6.1 for the supercells and the alignment of the band edges, and our DFT code for the host's permittivities, gap in HSE06 and competing phases, with our own scripts for the search, the relaxations and the size correction", "known_error": "As it's run here, against 10 measured levels of interstitials (all in Si or Ge), this method was 0.08 eV off on average, or 7% of the gap (18% at worst), where guessing mid-gap is 27% off. Any that it didn't find in the gap (2) count as at its edge. That passed our mark. As it's run here, against 33 measured levels of 4d and 5d metals on a site (21 in Si or Ge), this method was 0.18 eV off on average, or 14% of the gap (35% at worst), and mostly too high, where guessing mid-gap is 26% off. Any that it didn't find in the gap (5) count as at its edge. That passed our mark. The tests of the method as it's run here weren't blind: the calculation, and our rules for which values count, were refined after results on those cases had been seen, though nothing was fitted to them. Formation energies were checked only for 8 interstitial 3d metals in Si, and were 0.43 eV (16%) from measured ones on average, and mostly too low.", "formation_energies": "They are VASP's, all lowered by 0.07 eV, which is our DFT code's difference from it on single points at a charge of +2, each with its own elements. That is because VASP's PAW files here are lighter. At a charge of +6 the shifted energy still lies about 0.51 eV above our DFT code's."}, "values": {"host_band_gap_in_HSE06_eV": 6.64, "stable_charges": null, "transition_levels": [{"charges": "+6/+5", "above_valence_band_eV": null, "below_conduction_band_eV": null}, {"charges": "+5/+4", "above_valence_band_eV": null, "below_conduction_band_eV": null}, {"charges": "+4/+3", "above_valence_band_eV": null, "below_conduction_band_eV": null}, {"charges": "+3/+2", "above_valence_band_eV": 2.51, "below_conduction_band_eV": 4.13}, {"charges": "+2/+1", "above_valence_band_eV": 4.39, "below_conduction_band_eV": 2.25}, {"charges": "+1/0", "above_valence_band_eV": 5.46, "below_conduction_band_eV": 1.18}], "formation_energy_with_fermi_level_at_valence_band_top_eV": {"+6": -9.43, "+5": null, "+4": null, "+3": -3.72, "+2": -1.21, "+1": 3.18, "0": 8.64}, "formation_energy_with_fermi_level_in_mid_gap_eV": 5.43, "growth_for_these_energies": {"favours_the_defect": "most", "chemical_potentials_from_elements_at_0_K_eV": {"W": 0.0}, "in_equilibrium_with": ["elemental W"]}, "unpaired_electrons": {"+6": 0, "+5": 1, "+4": 2, "+3": 1, "+2": 0, "+1": 1, "0": 0}}, "bader_charges": {"method": "Bader's partition of r²SCAN's density in our DFT code, on VASP's structures and spins, in units of e. They are usually much smaller than formal charges.", "by_the_cell's_charge": {"+6": {"guest": 3.13, "nearest_neighbours": [{"element": "O", "count": 4, "mean_charge": -1.18, "in_the_perfect_crystal": -1.44}, {"element": "F", "count": 1, "mean_charge": -0.79, "in_the_perfect_crystal": -0.85}]}, "+5": {"guest": 2.74, "nearest_neighbours": [{"element": "O", "count": 4, "mean_charge": -1.25, "in_the_perfect_crystal": -1.44}]}, "+4": {"guest": 2.32, "nearest_neighbours": [{"element": "O", "count": 6, "mean_charge": -1.35, "in_the_perfect_crystal": -1.44}, {"element": "F", "count": 1, "mean_charge": -0.78, "in_the_perfect_crystal": -0.85}]}, "+3": {"guest": 1.92, "nearest_neighbours": [{"element": "O", "count": 6, "mean_charge": -1.38, "in_the_perfect_crystal": -1.44}, {"element": "F", "count": 2, "mean_charge": -0.81, "in_the_perfect_crystal": -0.85}]}, "+2": {"guest": 1.54, "nearest_neighbours": [{"element": "O", "count": 6, "mean_charge": -1.39, "in_the_perfect_crystal": -1.44}, {"element": "F", "count": 2, "mean_charge": -0.81, "in_the_perfect_crystal": -0.85}]}, "+1": {"guest": 1.13, "nearest_neighbours": [{"element": "O", "count": 6, "mean_charge": -1.41, "in_the_perfect_crystal": -1.44}, {"element": "F", "count": 2, "mean_charge": -0.84, "in_the_perfect_crystal": -0.85}]}, "0": {"guest": 0.73, "nearest_neighbours": [{"element": "Y", "count": 6, "mean_charge": 2.15, "in_the_perfect_crystal": 2.29}, {"element": "O", "count": 6, "mean_charge": -1.41, "in_the_perfect_crystal": -1.44}]}}}, "second_code": {"method": "Our DFT code repeated the stable states in r²SCAN as single points on VASP's structures and spins, with its own PAW files and its own energies of the elements. It then searched each for a lower electronic state, with the spin free and the atoms held. The structures, the band edges, any change in a larger supercell and any hydrogen-like estimate are taken from the first calculation, so those aren't checked.", "levels_above_valence_band": {"(+3/+2)": {"VASP_eV": 2.51, "dft_eV": 2.59, "difference_as_percent_of_the_gap": 1.2}, "(+2/+1)": {"VASP_eV": 4.39, "dft_eV": 4.39, "difference_as_percent_of_the_gap": 0.0}, "(+1/0)": {"VASP_eV": 5.46, "dft_eV": 5.47, "difference_as_percent_of_the_gap": 0.1}}, "formation_energy_from_the_elements_in_mid_gap": {"VASP_eV": 5.5, "dft_eV": 5.43, "difference_as_percent": -1.4}, "search_by_charge": {"+6": "It found no state more than 0.05 eV lower.", "+5": "It found no state more than 0.05 eV lower.", "+4": "It found no state more than 0.05 eV lower.", "+3": "It found no state more than 0.05 eV lower.", "+2": "It found no state more than 0.05 eV lower.", "+1": "It found no state more than 0.05 eV lower.", "0": "It found no state more than 0.05 eV lower."}}, "g0w0": {"method": "Our DFT code ran G₀W₀ from r²SCAN, without spin–orbit coupling, on the host's own cell, with a k-mesh of 8×8×4, and on the defect's closed shells, with the supercell's 66 sites and one k-point. A closed shell's quasiparticle gives the level with the atoms held, and our own code corrects that for the cell's size, taking its charge as a point. VASP's energy of the relaxation that follows is added where an electron leaves, and subtracted where one arrives. A level that takes several electrons at once is the mean of its steps. These levels weren't converged in the cell's size or checked against measurements, and a d or f level can depend strongly on the functional from which G₀W₀ starts.", "host's_gap_eV": 7.62, "levels": {"(+3/+2)": {"r²SCAN's_level_as_percent_of_HSE06's_gap": 38, "G₀W₀'s_level_above_its_valence_band_eV": 2.99, "as_percent_of_its_gap": 39, "steps": [{"from_charge": 2, "to_charge": 3, "G₀W₀'s_level_with_the_atoms_held_eV": 1.96, "r²SCAN's_relaxation_energy_eV": 0.89, "change_in_a_larger_supercell_eV": 0.14}]}, "(+2/+1)": {"r²SCAN's_level_as_percent_of_HSE06's_gap": 66, "G₀W₀'s_level_above_its_valence_band_eV": 4.83, "as_percent_of_its_gap": 63, "steps": [{"from_charge": 2, "to_charge": 1, "G₀W₀'s_level_with_the_atoms_held_eV": 6.53, "r²SCAN's_relaxation_energy_eV": 1.85, "change_in_a_larger_supercell_eV": 0.14}]}, "(+1/0)": {"r²SCAN's_level_as_percent_of_HSE06's_gap": 82, "G₀W₀'s_level_above_its_valence_band_eV": 5.93, "as_percent_of_its_gap": 78, "steps": [{"from_charge": 0, "to_charge": 1, "G₀W₀'s_level_with_the_atoms_held_eV": 4.84, "r²SCAN's_relaxation_energy_eV": 1.05, "change_in_a_larger_supercell_eV": 0.03}]}}}}, "HSE06": {"method": {"name": "HSE06 supercell at one k-point, with the atoms relaxed from where r²SCAN left them after a search in PBEsol, and from the structures that were supplied afterwards, and corrected for its size, with r²SCAN's changes of energy in a larger supercell of 132 atoms", "program": "Our DFT code, after the semilocal runs in VASP 6.6.1, with our own scripts for the search, the relaxations and the size correction", "known_error": "As it's run here, against 9 measured levels of interstitials (all in Si or Ge), this method was 0.13 eV off on average, or 12% of the gap (28% at worst), where guessing mid-gap is 26% off. Any that it didn't find in the gap (2) count as at its edge. That missed our pass mark, since it lacked over a fifth of the levels. It gave no value for 1 more. As it's run here, against 33 measured levels of 4d and 5d metals on a site (21 in Si or Ge), this method was 0.12 eV off on average, or 10% of the gap (32% at worst), and mostly too high, where guessing mid-gap is 26% off. Any that it didn't find in the gap (6) count as at its edge. That passed our mark. The tests of the method as it's run here weren't blind: the calculation, and our rules for which values count, were refined after results on those cases had been seen, though nothing was fitted to them."}, "values": {"host_band_gap_eV": 6.64, "stable_charges": null, "transition_levels": [{"charges": "+6/+4", "above_valence_band_eV": null, "below_conduction_band_eV": null}, {"charges": "+4/+3", "above_valence_band_eV": null, "below_conduction_band_eV": null}, {"charges": "+3/+2", "above_valence_band_eV": 2.67, "below_conduction_band_eV": 3.97}, {"charges": "+2/+1", "above_valence_band_eV": 4.57, "below_conduction_band_eV": 2.07}, {"charges": "+1/0", "above_valence_band_eV": 5.54, "below_conduction_band_eV": 1.1}], "capture_of_a_carrier": {"charge_before": 3, "captures": "electron", "zero_phonon_line_eV": 3.97, "relaxation_energy_eV": 0.9, "mean_phonon_energy_meV": 59, "huang_rhys_factor": 15.2, "classical_barrier_to_nonradiative_capture_eV": 2.62, "emission_peak_if_radiative_eV": 3.07, "emission_width_at_300_K_eV": 0.6}}}, "DD-RSH-CAM": {"method": {"name": "DD-RSH-CAM supercell at one k-point, with the atoms relaxed from where r²SCAN left them after a search in PBEsol, and from the structures that were supplied afterwards, and corrected for its size, with r²SCAN's changes of energy in a larger supercell of 132 atoms", "program": "Our DFT code, after the semilocal runs in VASP 6.6.1, with our own scripts for the search, the relaxations and the size correction", "known_error": "As it's run here, against 9 measured levels of interstitials (all in Si or Ge), this method was 0.23 eV off on average, or 20% of the gap (54% at worst), and mostly too high, where guessing mid-gap is 26% off. Any that it didn't find in the gap (2) count as at its edge. That missed our pass mark, since it lacked over a fifth of the levels. It gave no value for 1 more. As it's run here, against 31 measured levels of 4d and 5d metals on a site (21 in Si or Ge), this method was 0.17 eV off on average, or 13% of the gap (32% at worst), and mostly too high, where guessing mid-gap is 25% off. Any that it didn't find in the gap (6) count as at its edge. That passed our mark. It gave no value for 2 more. The tests of the method as it's run here weren't blind: the calculation, and our rules for which values count, were refined after results on those cases had been seen, though nothing was fitted to them."}, "values": {"host_band_gap_eV": 8.52, "stable_charges": null, "transition_levels": [{"charges": "+6/+5", "above_valence_band_eV": null, "below_conduction_band_eV": null}, {"charges": "+5/+4", "above_valence_band_eV": null, "below_conduction_band_eV": null}, {"charges": "+4/+3", "above_valence_band_eV": null, "below_conduction_band_eV": null}, {"charges": "+3/+2", "above_valence_band_eV": 3.92, "below_conduction_band_eV": 4.6}, {"charges": "+2/+1", "above_valence_band_eV": 5.83, "below_conduction_band_eV": 2.69}, {"charges": "+1/0", "above_valence_band_eV": 6.93, "below_conduction_band_eV": 1.59}], "capture_of_a_carrier": {"charge_before": 3, "captures": "electron", "zero_phonon_line_eV": 4.6, "relaxation_energy_eV": 0.97, "mean_phonon_energy_meV": 62, "huang_rhys_factor": 15.7, "classical_barrier_to_nonradiative_capture_eV": 3.38, "emission_peak_if_radiative_eV": 3.63, "emission_width_at_300_K_eV": 0.63}}}}, "formation_energy_from_the_elements_in_mid_gap": {"about": "The guest comes from its element at 0 K, and any atom that it replaces returns to its own, so no compound limits their chemical potentials. The Fermi level is in the middle of HSE06's gap, and each method has its own lowest charge there. The elements have r²SCAN's structures and magnetic orders in each method, but for weak moments and moves worth under 0.05 eV, and any change that r²SCAN found in a larger supercell is added in each. Unless it's noted otherwise, the r²SCAN and rev-vdW-DF2 values are VASP's, shifted by our DFT code's difference from it on single points in r²SCAN. The HSE06 value comes from the same code and supercells as its levels, with no dispersion forces. The rev-vdW-DF2 value comes from single points in VASP on r²SCAN's structures and spins, at each charge within 0.5 eV of the lowest in r²SCAN. HSE06's and rev-vdW-DF2's formation energies haven't been checked against measurements.", "r²SCAN": {"program": "VASP, shifted towards our DFT code", "charge": 2, "energy_eV": 5.43}, "HSE06": {"no_value": "It isn't settled in this method."}, "rev-vdW-DF2": {"program": "VASP, shifted towards our DFT code", "charge": 2, "energy_eV": 5.42}, "agreement": {"on_the_sign": "they agree", "spread_eV": 0.01, "spread_as_percent_of_the_mean_size": 0}}, "explaining_quantities": {"about": "These are for the first supercell, and the charges that came out stable, except those whose energy is only an estimate. Each functional relaxes from the last one's structure, and stops once it's predicted to gain under 8 meV more (16 in r²SCAN, after its first step), so distances may be a few hundredths of an Å off its own minimum, or still the last one's. One k-point can split bonds that should be equal, by as much as 6% for a soft centre in a narrow gap, and so a splitting of that size doesn't show a real distortion. A guest's move off its site may be false too. Orbitals are Kohn–Sham ones at the supercell's one k-point, which misses the band edges, and count from that functional's own valence-band top with no correction for the cell's charge, so they aren't transition levels. The nearest atoms needn't all be bonded.", "host_band_edges_on_r²SCAN's_structure_with_the_mean_potentials_aligned": {"r²SCAN": {"valence_band_top_eV": 0.0, "conduction_band_bottom_eV": 5.5}, "HSE06": {"valence_band_top_eV": -0.74, "conduction_band_bottom_eV": 5.89}}, "host_static_permittivity_in_r²SCAN_principal_values": [11.8, 12.6, 12.6], "r²SCAN": {"moments_and_shares": "within VASP's atomic spheres", "by_charge": {"+6": {"is_settled": false, "nearest_atoms_Å": {"O": [1.82, 1.83, 1.83, 1.84], "F": [2.19, 2.25]}, "largest_move_of_a_host_atom_Å": 2.78, "the_cell's_moment_μB": 0, "highest_filled_orbital": {"eV": 0.1, "percent_on_the_guest": 0}, "lowest_empty_orbital": {"eV": 2.86, "percent_on_the_guest": 72}}, "+5": {"is_settled": false, "nearest_atoms_Å": {"O": [1.84, 1.84, 1.93, 1.94], "F": [2.29]}, "largest_move_of_a_host_atom_Å": 2.72, "the_cell's_moment_μB": 1, "moment_on_the_guest_μB": 0.79, "highest_filled_orbital": {"eV": 2.16, "percent_on_the_guest": 70}, "lowest_empty_orbital": {"eV": 3.53, "percent_on_the_guest": 73}}, "+4": {"is_settled": false, "nearest_atoms_Å": {"O": [2.06, 2.07, 2.08, 2.1, 2.11, 2.11], "F": [2.14]}, "largest_move_of_a_host_atom_Å": 0.43, "the_cell's_moment_μB": 2, "moment_on_the_guest_μB": 1.43, "highest_filled_orbital": {"eV": 1.31, "percent_on_the_guest": 61}, "lowest_empty_orbital": {"eV": 2.93, "percent_on_the_guest": 62}}, "+3": {"is_settled": false, "nearest_atoms_Å": {"O": [2.18, 2.18, 2.19, 2.18, 2.19, 2.19], "F": [2.26, 2.26]}, "largest_move_of_a_host_atom_Å": 0.27, "the_cell's_moment_μB": 1, "moment_on_the_guest_μB": 0.75, "highest_filled_orbital": {"eV": 1.97, "percent_on_the_guest": 65}, "lowest_empty_orbital": {"eV": 2.5, "percent_on_the_guest": 64}}, "+2": {"is_settled": false, "nearest_atoms_Å": {"O": [2.23, 2.23, 2.23, 2.23, 2.23, 2.23], "F": [2.28, 2.28]}, "largest_move_of_a_host_atom_Å": 0.2, "the_cell's_moment_μB": 0, "highest_filled_orbital": {"eV": 2.08, "percent_on_the_guest": 65}, "lowest_empty_orbital": {"eV": 5.14, "percent_on_the_guest": 76}}, "+1": {"is_settled": false, "nearest_atoms_Å": {"O": [2.23, 2.23, 2.23, 2.23, 2.23, 2.23], "F": [2.68, 2.68], "Y": [2.77, 2.78, 2.77, 2.78]}, "largest_move_of_a_host_atom_Å": 0.22, "the_cell's_moment_μB": 1, "moment_on_the_guest_μB": 0.81, "highest_filled_orbital": {"eV": 3.28, "percent_on_the_guest": 75}, "lowest_empty_orbital": {"eV": 5.23, "percent_on_the_guest": 64}}, "0": {"is_settled": false, "nearest_atoms_Å": {"O": [2.25, 2.25, 2.26, 2.26, 2.26, 2.26], "Y": [2.73, 2.73, 2.73, 2.74, 2.74, 2.74]}, "largest_move_of_a_host_atom_Å": 0.36, "the_cell's_moment_μB": 0, "highest_filled_orbital": {"eV": 4.3, "percent_on_the_guest": 65}, "lowest_empty_orbital": {"eV": 5.57, "percent_on_the_guest": 1}}}}, "HSE06": {"moments_and_shares": "Hirshfeld's and Voronoi's, in our DFT code", "by_charge": {"+6": {"is_settled": false, "nearest_atoms_Å": {"O": [1.8, 1.81, 1.81, 1.82], "F": [2.18, 2.25]}, "largest_move_of_a_host_atom_Å": 2.78, "the_cell's_moment_μB": 0, "highest_filled_orbital": {"eV": 0.11, "percent_on_the_guest": 0}, "lowest_empty_orbital": {"eV": 4.4, "percent_on_the_guest": 57}}, "+4": {"is_settled": false, "nearest_atoms_Å": {"O": [2.05, 2.06, 2.07, 2.09, 2.1, 2.1], "F": [2.13]}, "largest_move_of_a_host_atom_Å": 0.43, "the_cell's_moment_μB": 2, "moment_on_the_guest_μB": 1.26, "highest_filled_orbital": {"eV": 1.75, "percent_on_the_guest": 48}, "lowest_empty_orbital": {"eV": 4.31, "percent_on_the_guest": 45}}, "+3": {"is_settled": false, "nearest_atoms_Å": {"O": [2.17, 2.17, 2.18, 2.17, 2.18, 2.18], "F": [2.25, 2.26]}, "largest_move_of_a_host_atom_Å": 0.28, "the_cell's_moment_μB": 1, "moment_on_the_guest_μB": 0.67, "highest_filled_orbital": {"eV": 2.38, "percent_on_the_guest": 53}, "lowest_empty_orbital": {"eV": 3.93, "percent_on_the_guest": 49}}, "+2": {"is_settled": false, "nearest_atoms_Å": {"O": [2.22, 2.22, 2.22, 2.22, 2.22, 2.22], "F": [2.27, 2.27]}, "largest_move_of_a_host_atom_Å": 0.2, "the_cell's_moment_μB": 0, "highest_filled_orbital": {"eV": 2.56, "percent_on_the_guest": 54}, "lowest_empty_orbital": {"eV": 6.6, "percent_on_the_guest": 0}}, "+1": {"is_settled": false, "nearest_atoms_Å": {"O": [2.22, 2.22, 2.22, 2.22, 2.23, 2.22], "F": [2.67, 2.68]}, "largest_move_of_a_host_atom_Å": 0.22, "the_cell's_moment_μB": 1, "moment_on_the_guest_μB": 0.73, "highest_filled_orbital": {"eV": 3.75, "percent_on_the_guest": 63}, "lowest_empty_orbital": {"eV": 6.6, "percent_on_the_guest": 22}}, "0": {"is_settled": false, "nearest_atoms_Å": {"O": [2.24, 2.25, 2.25, 2.25, 2.25, 2.25], "Y": [2.73, 2.74, 2.74, 2.74, 2.74, 2.75]}, "largest_move_of_a_host_atom_Å": 0.37, "the_cell's_moment_μB": 0, "highest_filled_orbital": {"eV": 4.79, "percent_on_the_guest": 56}, "lowest_empty_orbital": {"eV": 6.7, "percent_on_the_guest": 0}}}}, "DD-RSH-CAM": {"moments_and_shares": "Hirshfeld's and Voronoi's, in our DFT code", "by_charge": {"+6": {"is_settled": false, "nearest_atoms_Å": {"O": [1.79, 1.8, 1.81, 1.81], "F": [2.14, 2.23]}, "largest_move_of_a_host_atom_Å": 2.77, "the_cell's_moment_μB": 0, "highest_filled_orbital": {"eV": 0.11, "percent_on_the_guest": 0}, "lowest_empty_orbital": {"eV": 6.44, "percent_on_the_guest": 57}}, "+5": {"is_settled": false, "nearest_atoms_Å": {"O": [1.82, 1.82, 1.89, 1.92], "F": [2.23]}, "largest_move_of_a_host_atom_Å": 2.73, "the_cell's_moment_μB": 1, "moment_on_the_guest_μB": 0.76, "highest_filled_orbital": {"eV": 2.44, "percent_on_the_guest": 59}, "lowest_empty_orbital": {"eV": 7.04, "percent_on_the_guest": 57}}, "+4": {"is_settled": false, "nearest_atoms_Å": {"O": [2.03, 2.04, 2.05, 2.09, 2.1, 2.1], "F": [2.11]}, "largest_move_of_a_host_atom_Å": 0.46, "the_cell's_moment_μB": 2, "moment_on_the_guest_μB": 1.33, "highest_filled_orbital": {"eV": 1.86, "percent_on_the_guest": 50}, "lowest_empty_orbital": {"eV": 6.36, "percent_on_the_guest": 42}}, "+3": {"is_settled": false, "nearest_atoms_Å": {"O": [2.17, 2.17, 2.17, 2.17, 2.17, 2.17], "F": [2.23, 2.24]}, "largest_move_of_a_host_atom_Å": 0.27, "the_cell's_moment_μB": 1, "moment_on_the_guest_μB": 0.7, "highest_filled_orbital": {"eV": 2.78, "percent_on_the_guest": 55}, "lowest_empty_orbital": {"eV": 5.98, "percent_on_the_guest": 47}}, "+2": {"is_settled": false, "nearest_atoms_Å": {"O": [2.22, 2.22, 2.22, 2.22, 2.22, 2.22], "F": [2.26, 2.26]}, "largest_move_of_a_host_atom_Å": 0.2, "the_cell's_moment_μB": 0, "highest_filled_orbital": {"eV": 2.95, "percent_on_the_guest": 56}, "lowest_empty_orbital": {"eV": 8.5, "percent_on_the_guest": 0}}, "+1": {"is_settled": false, "nearest_atoms_Å": {"O": [2.22, 2.22, 2.22, 2.22, 2.23, 2.23], "F": [2.68, 2.68], "Y": [2.77, 2.77, 2.77, 2.77]}, "largest_move_of_a_host_atom_Å": 0.22, "the_cell's_moment_μB": 1, "moment_on_the_guest_μB": 0.75, "highest_filled_orbital": {"eV": 4.03, "percent_on_the_guest": 65}, "lowest_empty_orbital": {"eV": 8.53, "percent_on_the_guest": 2}}, "0": {"is_settled": false, "nearest_atoms_Å": {"O": [2.25, 2.25, 2.25, 2.25, 2.26, 2.26], "Y": [2.72, 2.73, 2.73, 2.73, 2.73, 2.74]}, "largest_move_of_a_host_atom_Å": 0.39, "the_cell's_moment_μB": 0, "highest_filled_orbital": {"eV": 5.35, "percent_on_the_guest": 57}, "lowest_empty_orbital": {"eV": 8.59, "percent_on_the_guest": 0}}}}}, "structure": {"host": {"relaxed_in": "r²SCAN", "relaxed_by": "our DFT code", "cell": {"a": 3.796, "c": 18.899}, "sites": [["Y", "6c", 0, 0, 0.2415], ["O", "6c", 0, 0, 0.1213], ["F", "6c", 0, 0, 0.3695]], "starting_structure": "a measured one from the Crystallography Open Database"}, "defect_in_r²SCAN": {"supercell_vectors_Å": [[7.592, -6.575, 0.0], [-7.592, -2.192, 6.3], [-1.898, -7.671, -6.3]], "the_16_nearest_atoms_from_the_guest_by_charge_Å": {"+6, not settled": [["O", 1.57, 0.92, -0.06], ["O", 0.3, -1.8, 0.0], ["O", -1.4, 1.17, -0.01], ["O", 0.04, 0.03, -1.84], ["F", 0.27, 0.22, 2.16], ["F", -1.59, -0.92, 1.3], ["F", 2.55, -0.89, 1.67], ["F", 0.52, 2.74, 1.66], ["Y", 2.19, 1.3, 2.06], ["Y", 0.3, -2.15, -2.59], ["Y", -1.75, 1.31, -2.63], ["Y", 2.2, 1.28, -2.55], ["Y", -3.58, 0.1, 0.51], ["Y", -1.72, -3.18, 0.5], ["Y", -1.56, 3.48, 0.41], ["O", -3.43, 0.24, -1.71]], "+5, not settled": [["O", 0.3, -1.82, -0.02], ["O", -1.42, 1.17, -0.02], ["O", 1.65, 0.98, -0.2], ["O", 0.12, 0.07, -1.93], ["F", 0.18, 0.16, 2.28], ["F", -1.71, -1.0, 1.33], ["F", 2.49, -0.92, 1.62], ["Y", 2.09, 1.25, 1.98], ["F", 0.45, 2.69, 1.61], ["Y", 0.26, -2.11, -2.6], ["Y", -1.73, 1.26, -2.62], ["Y", 2.14, 1.25, -2.55], ["Y", -3.6, 0.09, 0.47], ["Y", -1.74, -3.18, 0.45], ["Y", -1.61, 3.46, 0.37], ["Y", 2.22, -3.15, 0.47]], "+4, not settled": [["O", 0.01, -1.76, -1.07], ["O", -1.56, 0.9, -1.04], ["O", 1.56, 0.9, -1.04], ["O", -1.72, -1.0, 0.67], ["O", 1.73, -0.99, 0.7], ["O", 0.0, 2.01, 0.65], ["F", -0.01, 0.03, 2.14], ["Y", 2.11, 1.25, 1.36], ["Y", -2.12, 1.26, 1.34], ["Y", -0.01, -2.44, 1.4], ["F", -0.01, 0.04, -2.97], ["Y", 2.0, -1.12, -1.95], ["Y", -2.0, -1.13, -1.94], ["Y", -0.01, 2.33, -1.92], ["F", -1.93, 1.1, 3.58], ["F", 1.9, 1.14, 3.59]], "+3, not settled": [["O", -1.76, 1.0, -0.81], ["O", 1.77, 1.02, -0.78], ["O", -0.01, -2.03, -0.8], ["O", 1.77, -1.0, 0.81], ["O", -1.77, -1.02, 0.79], ["O", 0.01, 2.04, 0.8], ["F", -0.01, 0.01, 2.26], ["F", 0.01, -0.01, -2.26], ["Y", -0.01, -2.36, 1.56], ["Y", 0.01, 2.36, -1.56], ["Y", 2.05, -1.18, -1.55], ["Y", -2.05, 1.18, 1.55], ["Y", -2.07, -1.21, -1.58], ["Y", 2.07, 1.21, 1.59], ["F", 0.0, -2.15, 3.85], ["F", 0.0, 2.16, -3.85]], "+2, not settled": [["O", 1.8, 1.04, -0.8], ["O", -1.8, -1.04, 0.81], ["O", -1.8, 1.04, -0.81], ["O", 1.8, -1.03, 0.81], ["O", 0.0, -2.08, -0.8], ["O", 0.0, 2.08, 0.8], ["F", 0.0, 0.01, 2.28], ["F", 0.0, -0.01, -2.28], ["Y", -2.02, -1.18, -1.54], ["Y", 2.02, 1.18, 1.54], ["Y", 0.0, -2.34, 1.54], ["Y", 2.03, -1.17, -1.53], ["Y", 0.0, 2.34, -1.54], ["Y", -2.03, 1.18, 1.53], ["F", 0.0, -2.15, 3.85], ["F", 0.0, 2.15, -3.84]], "+1, not settled": [["O", 1.79, 1.03, -0.84], ["O", 0.0, -2.06, -0.84], ["O", 0.0, 2.06, 0.84], ["O", -1.79, -1.03, 0.84], ["O", -1.79, 1.03, -0.84], ["O", 1.79, -1.03, 0.85], ["F", -0.01, -0.02, -2.68], ["F", 0.01, 0.03, 2.68], ["Y", 0.0, 2.29, -1.57], ["Y", 0.0, -2.29, 1.57], ["Y", -1.97, -1.15, -1.58], ["Y", 1.97, 1.15, 1.58], ["Y", 1.98, -1.15, -1.57], ["Y", -1.98, 1.15, 1.57], ["O", 0.0, 4.39, -0.84], ["O", 0.0, -4.39, 0.84]], "0, not settled": [["O", -0.01, 2.1, 0.82], ["O", 0.01, -2.1, -0.83], ["O", 1.82, 1.05, -0.83], ["O", -1.82, -1.05, 0.83], ["O", -1.82, 1.05, -0.83], ["O", 1.83, -1.05, 0.83], ["Y", 0.0, 2.23, -1.58], ["Y", 0.0, -2.23, 1.58], ["Y", 1.92, 1.12, 1.59], ["Y", -1.92, -1.12, -1.6], ["Y", -1.93, 1.12, 1.59], ["Y", 1.94, -1.12, -1.59], ["F", 0.01, 0.06, 2.82], ["F", -0.01, -0.04, -2.82], ["O", -0.01, 4.38, -0.86], ["O", 0.01, -4.38, 0.85]]}}}, "notes": {"on all the methods": ["Charges from +6 to 0 were calculated, in a supercell of 66 atoms whose images lie 10.0 Å apart. There, at one mean-value k-point, away from Γ, VASP relaxed 125 defect structures with PBEsol, and then, with r²SCAN, the best at each charge that the defect held. A relaxation stops, often at its first step in the second functional, once it is predicted to gain under 4 meV more in the first or 8 meV in the second (16 after its first step), and that gain is counted. One that runs out of steps may have up to 50 meV left. The size correction (after Kumagai and Oba) uses a static permittivity of 11.8 to 12.6 by axis. Of the structures in PBEsol, 84 began from random places, at charges of +6, +5, +4, +3, +2, +1 and 0. Where PBEsol left other forms near the best there, the lowest few were relaxed in r²SCAN too. Last, 15 in PBEsol began from the best structure of a nearby charge. That stage, with its finds carried to nearby charges, lowered the first supercell's own state by 1.14 eV at +6. Since the first supercell's size can decide between close structures, three more of them, at charges of +6 and +5, were relaxed in r²SCAN in a larger one too. For the charge +6 such a structure lies 0.20 eV (3% of HSE06's gap) below the earlier choice there, and 1.13 eV above it in the first supercell. It takes that one's place in both cells. Of those, one gave no usable comparison. Unless it was supplied later, a structure that was replaced didn't go on to the hybrids, in which it could be the lower. After all that, two more structures were supplied, since other runs of ours suggested a lower state or a further stable charge. At +6 and +5 there were two that we had reached by relaxations, at this charge or others, from a structure that our searches by DFT had found for another guest in this crystal. Each was relaxed in r²SCAN in the first supercell and, if it was sound there, in the larger one, which decides. That lowered r²SCAN's own state by 0.59 eV at +6 and 0.35 eV at +5. Each form that we had reached so was also tried in PBEsol at any nearby charge where it seemed promising, and only the best were supplied.", "But for what was supplied, only its likeliest places and some random ones were calculated, so a lower one may have been missed.", "A guest that takes a host atom's site, and leaves that atom between the others, can count as this defect too, but the search often misses such forms. The values aren't compared with those of the two as separate defects, which may cost less.", "Only the nearest neighbours are listed, so longer bonds may be left out.", "Every value leaves out spin–orbit coupling, which in r²SCAN hardly changes the host's gap. It is strong in the 5d shell of W, so any level or spin that involves that shell is less sure.", "The host was relaxed with its symmetry kept. On a coarser k-mesh that both codes took, VASP's gap with the supercell's PAW files differs from our DFT code's in HSE06 by −0.002 eV (+0.0%), and in DD-RSH-CAM by +0.013 eV (+0.2%).", "DD-RSH-CAM's share of exact exchange comes from the electronic permittivity in r²SCAN, and wasn't made self-consistent. Fitted to the screening in the random-phase approximation on r²SCAN's bands, its inverse range is 1.47 Å⁻¹.", "The search can still miss a lower structure. In 91 settled defects of a random sample, twelve further random starting structures at each charge that they held lowered the least energy at some Fermi level by over 0.1 eV in 11, in r²SCAN's first supercell. The median of those falls was 0.4 eV (17% of the gap), and the largest 1.9 eV. Counting unstable charges too, 27 of 424 states fell by over 0.1 eV. This record's values include no such further random structures.", "To scale any error here, 0.1 eV is 1.5% of this crystal's gap in HSE06. The tests and other runs of ours that the methods' notes cite mostly used earlier builds of the programs."], "on r²SCAN": ["Aligned by the mean electrostatic potential, HSE06's valence-band top lies 0.74 eV below r²SCAN's, and its conduction-band bottom 0.39 eV above r²SCAN's, whose gap is 5.50 eV with the supercell's settings. Unless it is said below, a deep level stays put while those edges move, so its depth changes by that edge's shift.", "With r²SCAN, VASP also relaxed the states that are stable or nearly so in a larger supercell, of 132 atoms whose images lie 12.8 Å apart, and corrected them likewise. That changed their energies by +0.67 eV at +6, +0.35 eV at +5, −0.36 eV at +4, −0.28 eV at +3, −0.14 eV at +2, 0.00 eV at +1 and +0.04 eV at 0. The results include those changes, while the structures and the relaxation that follows a capture are the first cell's. Any other charge takes the change of the nearest one that was repeated, or of that one's earlier structure where the larger cell chose another. Counting from the valence-band top, and with the structures that the larger cell chose, the first cell alone gave (+6/+5) at 2.01 eV; (+5/+3) at 2.32 eV; (+3/+2) at 2.37 eV; (+2/+1) at 4.25 eV; (+1/0) at 5.43 eV. Not all of that is settled. A still larger cell might move (+6/+5), (+5/+4), (+3/+2), (+2/+1) and the formation energy by up to as much again, either way.", "At a charge of +4, with two unpaired electrons and 75% of the atoms' spin on one W, it has 6 O at 2.06 to 2.11 Å and 1 F at 2.14 Å. At a charge of +3, with one unpaired electron and 79% of the atoms' spin on one W, it has 6 O at 2.18 Å and 2 F at 2.26 Å. At a charge of +5, with one unpaired electron and 82% of the atoms' spin on one W, it has 4 O at 1.84 to 1.94 Å, and one Y atom has moved 2.7 Å away from it. At a charge of +2, it has 6 O at 2.23 Å and 2 F at 2.28 Å. At a charge of +6, it has 4 O at 1.83 Å and 1 F at 2.19 Å, and one Y atom has moved 2.8 Å away from it.", "Of that relaxation, 0.48 eV is the correction for the cell's size, mostly for the ions' polarisation beyond it. The motion and its forces are only those within the cell. By the forces that set off that motion, the phonons' mean energy is 59 meV, and so the Huang–Rhys factor is 14. That makes the band 0.51 eV wide at half its height in the cold, and 0.57 eV at 300 K. The two states' parabolas cross 3.5 eV up, which is the classical barrier to capture without light. Any error in HSE06's gap passes into these energies. Stiff modes rule the phonons' mean energy, so the Huang–Rhys factor is a lower bound. This isn't the light of a transition within W's own d or f shells, which wasn't calculated. The electron is taken from its band's edge, though by this method it first traps itself in this crystal, by perhaps 0.66 eV, which would lower the zero-phonon line by as much. In our tests of an earlier version of this method in GaN, emission peaks were 0.15 to 0.9 eV too low, or 4 to 26% of its gap.", "Where W has a partly filled d or f shell, its levels are less sure, since r²SCAN misplaces such a shell. At a charge of +5 the search's last stage found a form 1.1 eV lower in PBEsol. It isn't counted, since it moved atoms too far out for this cell, may have distorted the crystal as a whole, or didn't settle in r²SCAN, so such a state isn't ruled out, and the energy and levels at that charge may be off by as much. No run was made at a negative charge, since the search stops where PBEsol shows no level of the defect's own for more electrons, so such a state isn't ruled out. At a charge of +6 the correction for the cell's size is 5.8 eV. It takes the charge as a point, and hasn't been tested here at so high a charge, so what rests on that state is less sure than usual.", "At a charge of +5 a lower form was found that couldn't be counted, so its energy and levels aren't settled. A form at a charge of +5, which couldn't be counted, may leave +4 unstable, so the energy and levels at +4 aren't settled.", "These numbers aren't settled, and are only for information. The charges that came out stable are +6, +5, +4, +3, +2, +1 and 0. With the Fermi level at the valence-band top, the formation energy came out at −7.73 eV at a charge of +5 and −5.96 eV at +4. Counted from the valence-band top, the runs put the level (+6/+5) at 1.70 eV, the level (+5/+4) at 1.77 eV and the level (+4/+3) at 2.24 eV.", "With the Fermi level less than 1.57 eV above the valence-band top its energy is below zero, so it would form until it had pushed the Fermi level back.", "The size correction reaches 5.8 eV in the first supercell, so the energy at a charge of +6, +5, +4 and +3 is less sure. Its structure at a charge of +1 and 0 isn't described here, and may differ by bonds that are broken or made. HSE06 often makes so wide a gap too narrow, by a few tenths of an eV or, in the widest, by over 2 eV, so levels may lie further from one edge or both than is given, and one just inside the true gap may be missed. The edges' error also passes into the formation energies of charged states, and of those with a shallow or localised carrier.", "The chemical potentials rest on energies at 0 K in r²SCAN, by our DFT code, of the elements, the host and any competing phases, each relaxed within its symmetry and searched for lower magnetic states in small cells. Those phases were picked from lists of known and predicted crystals by earlier calculations and learned potentials' estimates, so one may have been missed. Unmeasured cells that seem to be only the host with a little of the guest weren't counted.", "At a charge of +6 and +5 it has in effect taken one Y's site in the first supercell, so the atom without a site is the host's."], "on HSE06": ["Our DFT code then relaxed the perfect cell and nine of the defect's structures in HSE06, on the same lattice. The perfect cell's atoms moved by up to 0.01 Å, which gained 0.02 eV, and the defect's structures were given the same moves beforehand. The valence-band top and the gap of 6.64 eV are HSE06's by our DFT code for the crystal's own cell, whose atoms were relaxed likewise, but on a k-mesh and with its symmetry kept. That hardly changed the gap.", "The study in r²SCAN has these doubts. At a charge of +5 a lower form was found that couldn't be counted, so its energy and levels aren't settled. A form at a charge of +5, which couldn't be counted, may leave +4 unstable, so the energy and levels at +4 aren't settled. The hybrid started only from what was supplied, and from that study's structures, so a level beside a charge of +5 and +4 isn't settled here either.", "At each structure's end our DFT code searched for a lower electronic state, with the net spin free. The atoms were held in that search, so it can miss a state that is lower only once they have moved. For the states that count it found none more than 0.03 eV lower.", "Last, this hybrid relaxed the defect straight from each supplied structure. At +6 and +5 that gave the state that counts, whose gain on relaxing is from there.", "With r²SCAN, VASP also relaxed the states that are stable or nearly so in a larger supercell, of 132 atoms whose images lie 12.8 Å apart, and corrected them likewise. That changed their energies by +0.67 eV at +6, +0.35 eV at +5, −0.36 eV at +4, −0.28 eV at +3, −0.14 eV at +2, 0.00 eV at +1 and +0.04 eV at 0. HSE06 wasn't run in that cell, and its energies at those charges are given the same changes. A still larger cell might move a level by up to as much again, either way. Any other charge takes the change of the nearest one that was repeated, or of that one's earlier structure where the larger cell chose another.", "As the Fermi level rises through the gap, the defect's charge seems to go from +6 to +4, then +3, then +2, then +1, then 0. (+6/+4) isn't settled, and came out 1.83 eV above the valence-band top and 4.81 eV below the conduction-band bottom. It takes more than one electron at once, but there the charge +5 lies 0.05 eV higher, so near that a negative U isn't shown. (+4/+3) isn't settled, and came out 2.39 eV above the valence-band top and 4.25 eV below the conduction-band bottom. (+3/+2) lies 2.67 eV above the valence-band top and 3.97 eV below the conduction-band bottom. (+2/+1) lies 4.57 eV above the valence-band top and 2.07 eV below the conduction-band bottom. (+1/0) lies 5.54 eV above the valence-band top and 1.10 eV below the conduction-band bottom. No negative state was found to be stable in the gap.", "Counting from the valence-band top, the study from r²SCAN's energies, in the same gap, has (+6/+5) at 1.69 eV; (+5/+4) at 1.77 eV; (+4/+3) at 2.24 eV; (+3/+2) at 2.51 eV; (+2/+1) at 4.39 eV; (+1/0) at 5.46 eV. Not all of that study's levels are settled.", "At a charge of +4, with two unpaired electrons and 63% of the atoms' spin on one W, it has 6 O at 2.05 to 2.10 Å and 1 F at 2.13 Å. At a charge of +3, with one unpaired electron and 67% of the atoms' spin on one W, it has 6 O at 2.18 Å and 2 F at 2.25 Å. At a charge of +6, it has 4 O at 1.80 to 1.82 Å and 1 F at 2.18 Å, and one Y atom has moved 2.8 Å away from it. At a charge of +2, it has 6 O at 2.22 Å and 2 F at 2.27 Å. At a charge of +1, with one unpaired electron and 73% of the atoms' spin on one W, it has 6 O at 2.22 Å and 2 F at 2.68 Å.", "The defect's own relaxation in HSE06 gained 0.03 eV at +6, 0.03 eV at +5, 0.03 eV at +4, 0.01 eV at +3, 0.01 eV at +2, 0.01 eV at +1 and 0.01 eV at 0.", "At a charge of +3 the defect can capture an electron from the conduction-band bottom, which frees 3.97 eV. The atoms then move, by 1.4 amu^½ Å in mass-weighted distance, and give 0.90 eV to phonons, so the emission peaks at 3.07 eV. Of that relaxation, 0.48 eV is the correction for the cell's size, mostly for the ions' polarisation beyond it. The motion and its forces are only those within the cell. By the forces that set off that motion, the phonons' mean energy is 59 meV, and so the Huang–Rhys factor is 15. That makes the band 0.55 eV wide at half its height in the cold, and 0.60 eV at 300 K. The two states' parabolas cross 2.6 eV up, which is the classical barrier to capture without light. Any error in HSE06's gap passes into these energies. Stiff modes rule the phonons' mean energy, so the Huang–Rhys factor is a lower bound. This isn't the light of a transition within W's own d or f shells, which wasn't calculated. This hybrid's light, as it's calculated here, wasn't checked against measurement.", "Where W has a partly filled d or f shell, its levels are less sure, since its starting structures and spins come mostly from semilocal functionals, and a hybrid too can misplace such a shell. At a charge of +5 the search's last stage found a form 1.1 eV lower in PBEsol. It isn't counted, since it moved atoms too far out for this cell, may have distorted the crystal as a whole, or didn't settle in r²SCAN, so such a state isn't ruled out, and the energy and levels at that charge may be off by as much. No run was made at a negative charge, since the search stops where PBEsol shows no level of the defect's own for more electrons, so such a state isn't ruled out. At a charge of +6 the correction for the cell's size is 4.4 eV. It takes the charge as a point, and hasn't been tested here at so high a charge, so what rests on that state is less sure than usual.", "HSE06 often makes so wide a gap too narrow, by a few tenths of an eV or, in the widest, by over 2 eV, so levels may lie further from one edge or both than is given, and one just inside the true gap may be missed.", "At a charge of +6 it has in effect taken one Y's site in the first supercell, so the atom without a site is the host's."], "on DD-RSH-CAM": ["Our DFT code then relaxed the perfect cell and nine of the defect's structures in DD-RSH-CAM, on the same lattice. The perfect cell's atoms moved by up to 0.01 Å, which gained 0.02 eV, and the defect's structures were given the same moves beforehand. The valence-band top and the gap of 8.52 eV are DD-RSH-CAM's by our DFT code for the crystal's own cell, whose atoms were relaxed likewise, but on a k-mesh and with its symmetry kept. That hardly changed the gap. DD-RSH-CAM's share of exact exchange falls from 100% at short range to 31% at long range, which is the inverse of the crystal's electronic permittivity, and is half way between at 0.3 Å.", "The study in r²SCAN has these doubts. At a charge of +5 a lower form was found that couldn't be counted, so its energy and levels aren't settled. A form at a charge of +5, which couldn't be counted, may leave +4 unstable, so the energy and levels at +4 aren't settled. The hybrid started only from what was supplied, and from that study's structures, so a level beside a charge of +5 and +4 isn't settled here either.", "At each structure's end our DFT code searched for a lower electronic state, with the net spin free. The atoms were held in that search, so it can miss a state that is lower only once they have moved. For the states that count it found none more than 0.03 eV lower.", "Last, this hybrid relaxed the defect straight from each supplied structure. At +6 and +5 that gave the state that counts, whose gain on relaxing is from there.", "With r²SCAN, VASP also relaxed the states that are stable or nearly so in a larger supercell, of 132 atoms whose images lie 12.8 Å apart, and corrected them likewise. That changed their energies by +0.67 eV at +6, +0.35 eV at +5, −0.36 eV at +4, −0.28 eV at +3, −0.14 eV at +2, 0.00 eV at +1 and +0.04 eV at 0. DD-RSH-CAM wasn't run in that cell, and its energies at those charges are given the same changes. A still larger cell might move a level by up to as much again, either way. Any other charge takes the change of the nearest one that was repeated, or of that one's earlier structure where the larger cell chose another.", "As the Fermi level rises through the gap, the defect's charge seems to go from +6 to +5, then +4, then +3, then +2, then +1, then 0. (+6/+5) isn't settled, and came out 2.93 eV above the valence-band top and 5.59 eV below the conduction-band bottom. (+5/+4) isn't settled, and came out 3.05 eV above the valence-band top and 5.48 eV below the conduction-band bottom. (+4/+3) isn't settled, and came out 3.69 eV above the valence-band top and 4.83 eV below the conduction-band bottom. (+3/+2) lies 3.92 eV above the valence-band top and 4.60 eV below the conduction-band bottom. (+2/+1) lies 5.83 eV above the valence-band top and 2.69 eV below the conduction-band bottom. (+1/0) lies 6.93 eV above the valence-band top and 1.59 eV below the conduction-band bottom. No negative state was found to be stable in the gap.", "Counting from the valence-band top, the study from r²SCAN's energies, in HSE06's gap of 6.6 eV, has (+6/+5) at 1.69 eV; (+5/+4) at 1.77 eV; (+4/+3) at 2.24 eV; (+3/+2) at 2.51 eV; (+2/+1) at 4.39 eV; (+1/0) at 5.46 eV. Not all of that study's levels are settled.", "At a charge of +4, with two unpaired electrons and 66% of the atoms' spin on one W, it has 6 O at 2.03 to 2.10 Å and 1 F at 2.11 Å. At a charge of +5, with one unpaired electron and 76% of the atoms' spin on one W, it has 4 O at 1.82 to 1.92 Å, and one Y atom has moved 2.7 Å away from it. At a charge of +3, with one unpaired electron and 71% of the atoms' spin on one W, it has 6 O at 2.17 Å and 2 F at 2.24 Å. At a charge of +6, it has 4 O at 1.79 to 1.81 Å and 1 F at 2.14 Å, and one Y atom has moved 2.8 Å away from it. At a charge of +2, it has 6 O at 2.22 Å and 2 F at 2.26 Å.", "The defect's own relaxation in DD-RSH-CAM gained 0.15 eV at +6, 0.13 eV at +5, 0.08 eV at +4, 0.04 eV at +3, 0.02 eV at +2, 0.01 eV at +1 and 0.03 eV at 0.", "At a charge of +3 the defect can capture an electron from the conduction-band bottom, which frees 4.60 eV. The atoms then move, by 1.4 amu^½ Å in mass-weighted distance, and give 0.97 eV to phonons, so the emission peaks at 3.63 eV. Of that relaxation, 0.49 eV is the correction for the cell's size, mostly for the ions' polarisation beyond it. The motion and its forces are only those within the cell. By the forces that set off that motion, the phonons' mean energy is 62 meV, and so the Huang–Rhys factor is 16. That makes the band 0.58 eV wide at half its height in the cold, and 0.63 eV at 300 K. The two states' parabolas cross 3.4 eV up, which is the classical barrier to capture without light. Any error in DD-RSH-CAM's gap passes into these energies. Stiff modes rule the phonons' mean energy, so the Huang–Rhys factor is a lower bound. This isn't the light of a transition within W's own d or f shells, which wasn't calculated. This hybrid's light, as it's calculated here, wasn't checked against measurement.", "Where W has a partly filled d or f shell, its levels are less sure, since its starting structures and spins come mostly from semilocal functionals, and a hybrid too can misplace such a shell. At a charge of +5 the search's last stage found a form 1.1 eV lower in PBEsol. It isn't counted, since it moved atoms too far out for this cell, may have distorted the crystal as a whole, or didn't settle in r²SCAN, so such a state isn't ruled out, and the energy and levels at that charge may be off by as much. No run was made at a negative charge, since the search stops where PBEsol shows no level of the defect's own for more electrons, so such a state isn't ruled out. At a charge of +6 the correction for the cell's size is 4.4 eV. It takes the charge as a point, and hasn't been tested here at so high a charge, so what rests on that state is less sure than usual.", "In our tests on oxides of Zn, Cd or main-group metals, DD-RSH-CAM's gap was usually wider than the measured one, in nine of them by 0.7 eV on average. So this gap may be too wide, and levels may lie nearer one edge or both than is given.", "At a charge of +5 it has in effect taken one Y's site in the first supercell, so the atom without a site is the host's.", "At a charge of +6 it has pushed one Y so far that it may have taken that atom's site, and left that atom as the interstitial. The two may then cost less apart."]}, "run_times": ["HSE06 single point, with a search for lower states, in our DFT code, 2 runs (66 to 67 atoms): 189 to 251 s each on 8 vCPUs (AMD EPYC).", "HSE06 relaxation, with a search for lower states, in our DFT code, 8 runs (66 to 67 atoms): 174 to 1,718 s each on 8 vCPUs (AMD EPYC, Intel Xeon).", "HSE06 band edges of the host in our DFT code (6 atoms): 12 s on 16 vCPUs (AMD EPYC).", "HSE06 relaxation of the host's own cell in our DFT code (6 atoms): 43 s on 8 vCPUs (AMD EPYC).", "HSE06 band edges of the host in our DFT code (6 atoms): 22 s on 8 vCPUs (AMD EPYC).", "DD-RSH-CAM single point, with a search for lower states, in our DFT code, 2 runs (66 to 67 atoms): 295 to 415 s each on 8 vCPUs (AMD EPYC).", "DD-RSH-CAM relaxation, with a search for lower states, in our DFT code, 8 runs (66 to 67 atoms): 368 to 3,461 s each on 8 vCPUs (AMD EPYC, Intel Xeon).", "DD-RSH-CAM band edges of the host in our DFT code (6 atoms): 27 s on 16 vCPUs (AMD EPYC).", "DD-RSH-CAM relaxation of the host's own cell in our DFT code (6 atoms): 59 s on 8 vCPUs (AMD EPYC).", "DD-RSH-CAM band edges of the host in our DFT code (6 atoms): 104 s on 8 vCPUs (Intel Xeon).", "HSE06 relaxation, with a search for lower states, in our DFT code, 2 runs (67 atoms): 17 to 24 s each on one H100.", "DD-RSH-CAM relaxation, with a search for lower states, in our DFT code, 2 runs (67 atoms): 31 to 43 s each on one H100.", "HSE06 single point of a reference in our DFT code (1 atoms): 19 s on 8 vCPUs (AMD EPYC).", "r²SCAN single point, with a search for lower states, in our DFT code, 8 runs (66 to 67 atoms): 31 to 235 s each on 8 vCPUs (AMD EPYC, AMD EPYC 9755, Intel Xeon).", "r²SCAN single point of a reference in our DFT code (1 atoms): 5 s on 8 vCPUs (AMD EPYC).", "G₀W₀ of the host in our DFT code (6 atoms): 42 s on 16 vCPUs (AMD EPYC).", "G₀W₀ of a doped supercell in our DFT code, 3 runs (67 atoms): 53 to 207 s each on 16 vCPUs (Intel Xeon, Intel Xeon 6975P-C)."]}